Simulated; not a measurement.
{"material": "amorphous SiO₂/largely crystalline HfO₂ with an oxide layer of 75% Tc and 25% Ge", "family": "dipole layers between amorphous silica and largely crystalline hafnia", "design": {"dopant": "Ge", "codopant": "Tc", "share": 75}, "added_cations_1e14_per_cm2": {"Ge": 1.81, "Tc": 5.44}, "method": "Learned potentials made this structure. NEP89 quenched the two films, and PET-MAD relaxed them, and then, with every mass set to 25 u, melted the middle of the stack at 5000 K, held it at 3200 K for 4.5 ps, cooled it to 1400 K in 9 ps and then to 100 K, and relaxed it. r²SCAN at 500 eV (PAW, Γ point, dipole correction) then relaxed it for up to 12 steps, towards 0.12 eV/Å. Atoms tagged 0 stayed where the potentials put them, and those tagged 2 moved as one body. The undoped stacks' and crystalline oxides' values were calculated beforehand in the DFT code, with the same PAW files. A threshold shift is the vacuum step of a blank, which is the same stack with a layer of HfO₂, less this stack's. In trials with Tc alone, no chain of bonds joined the silica to the hafnia in 8 of 11 cells. The shift of such a cell is that of two separate faces with the oxide between them, and not of a bonded gate stack.", "check_against_measurements": "This method missed its check: for six elements, differences between mean shifts were 0.32 V off, where 0.25 was allowed and predicting no change gives 0.44. That supports a large change's direction, and not its size. The other quantities are unchecked. No measured shift was compared for Ge. No measured shift was compared for Tc.", "limits": "There is no silicon channel, gate metal or fixed charge, and the layer was put at the interface by hand. The potentials have no explicit long-range electrostatics. PET-MAD's energies favour large dipoles more than r²SCAN's do, so it probably exaggerates differences between layers. The slab's free faces can set its gap. The melt's height is fixed by an assumed volume for each oxide, which the added thickness mostly repeats.", "note": "This is one small glass. Its step scatters from glass to glass by 0.6 to 1.2 V, depending on the layer, so only the mean of many is a prediction. A state's shares are as the DFT code divides it among the atoms, and another division would give other shares.", "zero_of_the_shifts": "The blank only adds HfO₂ to HfO₂, which should shift nothing, yet its vacuum step lies 0.26 ± 0.05 V from that of the stack with no layer, for an unknown cause. So the zero of these shifts is unsure by about that much, and those from the blank were mostly more negative than the measured ones.", "r2SCAN": {"vacuum_step_hafnia_less_silica_eV": -2.67, "slab_gap_eV": 1.122, "highest_filled_state_shares": {"O": 0.97, "Si": 0.03, "Hf": 0.0, "Tc": 0.0, "Ge": 0.0}, "lowest_empty_state_shares": {"O": 0.46, "Si": 0.0, "Hf": 0.04, "Tc": 0.5, "Ge": 0.0}, "threshold_shift_V": 1.379, "largest_force_left_eV_per_angstrom": 0.401, "dopants": {"Ge": {"effective_coordination_number": 3.89, "oxygen_bond_angstrom": 1.753, "share_of_its_oxygens_on_Si": 0.0, "share_of_its_oxygens_on_Hf": 0.57}, "Tc": {"effective_coordination_number": 4.09, "oxygen_bond_angstrom": 1.736, "share_of_its_oxygens_on_Si": 0.0, "share_of_its_oxygens_on_Hf": 0.37}}, "Si_O_Si_bridges": 48, "oxygens_on_one_Si": 0, "O_O_bonds": 0}, "structure_from_the_learned_potentials": {"cell_angstrom": [10.5, 10.5, 32.0], "elements": "O Si O Si O O O Si Si Si Si O O O O O O O Si O O O O O O O O Si Si O O O Si Si Si Si O O O O O Si O Si Si O O Si O O O Si Si Si O O Si O O O O O O O O O O Si Si O O Si O O O Hf Hf O O O O Hf Hf O O Hf O O O Hf Hf O Hf O O O O O O Hf Hf Hf O Hf Hf O O O O O O O O O Hf Hf Hf O O O O Hf Hf O O O Hf O O Hf O Hf Hf O Hf O O O O Hf O O O O O Tc O Tc Tc O Tc O O Tc O O Tc O O Ge O O O O Ge O O O O O O O O O O O O", "tags": "000111001000100001110011001000101100001100001110000111111100111110111110122111221122221221111121112222111211111111122221222222111121212122122222111111111111111111111111111111111", "positions_angstrom": [[5.39, 8.342, 5.977], [2.246, 3.444, 6.061], [2.34, 6.485, 8.045], [2.395, 8.985, 11.679], [9.038, 5.305, 10.783], [6.235, 9.272, 12.764], [1.194, 2.421, 5.343], [0.856, 8.887, 6.559], [7.701, 4.604, 10.208], [4.861, 2.137, 6.675], [2.404, 6.354, 6.416], [0.125, 1.775, 7.668], [9.786, 9.407, 10.408], [1.341, 10.381, 6.122], [5.27, 7.155, 8.292], [6.27, 3.005, 6.687], [5.158, 4.375, 8.536], [3.086, 3.848, 9.901], [1.748, 1.369, 11.327], [5.604, 6.729, 12.781], [3.773, 2.955, 5.768], [7.704, 4.504, 8.571], [8.792, 10.003, 12.758], [3.818, 5.046, 12.033], [3.962, 6.274, 6.047], [1.108, 8.76, 8.157], [2.374, 8.084, 10.319], [6.443, 4.4, 7.54], [5.823, 9.786, 6.59], [7.312, 9.922, 6.002], [7.414, 10.403, 10.577], [1.628, 7.661, 5.821], [5.438, 5.268, 12.107], [6.389, 2.678, 11.748], [0.986, 2.712, 8.648], [5.941, 8.342, 9.148], [6.418, 5.698, 6.548], [5.719, 9.681, 8.219], [2.712, 0.065, 11.402], [0.907, 8.945, 12.377], [4.353, 1.982, 8.226], [0.433, 1.247, 6.165], [5.031, 0.62, 6.117], [8.786, 10.09, 6.554], [10.178, 9.927, 11.915], [5.243, 8.324, 10.586], [3.619, 8.45, 12.596], [1.553, 7.498, 9.058], [9.752, 8.802, 6.291], [9.444, 0.815, 5.702], [1.853, 4.984, 5.726], [2.623, 4.147, 11.427], [0.068, 5.196, 10.278], [5.178, 8.191, 12.208], [0.3, 0.933, 11.919], [2.342, 2.68, 12.094], [7.29, 10.363, 12.214], [5.18, 2.546, 10.649], [0.121, 3.906, 9.295], [8.699, 10.322, 8.17], [7.573, 8.197, 9.284], [6.354, 5.384, 10.737], [6.004, 3.895, 12.78], [0.305, 6.622, 9.569], [1.561, 1.71, 9.763], [2.088, 3.343, 7.66], [1.226, 4.981, 11.408], [8.407, 9.581, 9.573], [4.438, 3.164, 9.336], [7.678, 3.114, 10.863], [6.679, 1.325, 12.563], [5.295, 6.881, 6.69], [4.55, 5.311, 18.163], [7.756, 0.528, 26.653], [7.428, 9.278, 24.839], [4.641, 5.73, 22.59], [4.843, 6.889, 19.428], [3.381, 5.792, 20.881], [10.196, 0.533, 26.602], [4.899, 9.285, 24.643], [4.402, 2.565, 18.092], [4.716, 9.194, 22.482], [1.065, 4.028, 25.128], [2.505, 4.027, 26.655], [4.946, 7.533, 26.601], [8.901, 5.778, 26.228], [8.803, 0.473, 22.633], [7.756, 4.028, 26.657], [2.178, 2.278, 24.84], [9.928, 2.334, 22.506], [7.298, 4.113, 21.292], [0.738, 2.46, 20.982], [7.37, 7.518, 21.246], [5.961, 0.557, 23.058], [2.506, 0.527, 26.654], [6.013, 2.255, 21.155], [8.497, 5.808, 21.026], [0.799, 0.64, 22.887], [7.428, 2.28, 24.841], [3.65, 5.778, 26.229], [3.651, 9.277, 26.228], [6.315, 4.03, 25.13], [1.41, 9.2, 21.45], [9.875, 5.809, 22.554], [10.119, 9.26, 22.531], [2.178, 9.278, 24.84], [4.008, 8.286, 20.712], [6.633, 7.562, 19.346], [0.805, 7.461, 22.948], [3.484, 4.023, 22.761], [8.765, 4.033, 22.79], [6.013, 4.104, 22.98], [8.823, 7.633, 22.788], [9.179, 8.827, 17.919], [4.543, 2.19, 22.496], [1.064, 0.528, 25.129], [8.902, 2.279, 26.23], [10.196, 4.034, 26.598], [10.15, 2.285, 24.644], [8.976, 8.988, 20.718], [7.756, 7.528, 26.654], [1.066, 7.528, 25.126], [8.901, 9.278, 26.229], [2.505, 7.527, 26.652], [10.15, 9.288, 24.643], [10.149, 5.787, 24.643], [7.244, 0.665, 21.412], [0.791, 4.026, 22.983], [6.332, 9.391, 21.228], [1.889, 0.718, 20.933], [2.178, 5.777, 24.84], [2.068, 4.037, 21.274], [6.315, 7.528, 25.128], [6.035, 7.459, 22.944], [6.315, 0.528, 25.128], [5.525, 10.476, 17.961], [7.428, 5.778, 24.842], [10.197, 7.533, 26.599], [9.774, 2.793, 18.358], [3.651, 2.277, 26.23], [4.9, 2.284, 24.646], [4.946, 4.032, 26.601], [4.946, 0.53, 26.6], [4.899, 5.787, 24.645], [7.207, 3.818, 19.281], [8.3, 7.67, 16.762], [5.915, 5.788, 20.989], [3.464, 3.939, 17.877], [6.987, 1.762, 15.546], [1.913, 7.547, 19.617], [2.136, 7.402, 21.276], [3.043, 0.006, 19.276], [2.928, 4.095, 16.296], [0.275, 2.044, 17.039], [4.04, 8.133, 17.929], [5.363, 2.129, 15.281], [3.955, 9.894, 17.907], [7.274, 0.135, 15.178], [8.537, 2.396, 20.899], [8.113, 2.417, 18.895], [3.526, 0.321, 22.294], [1.885, 1.975, 17.572], [3.362, 7.481, 22.837], [7.978, 0.59, 19.306], [9.363, 9.915, 19.256], [2.202, 4.168, 19.079], [0.326, 0.234, 19.556], [6.672, 8.004, 16.501], [7.422, 2.092, 17.258], [7.974, 2.735, 14.591], [9.086, 7.785, 15.285], [0.224, 3.004, 15.673], [3.256, 10.362, 16.462], [10.207, 0.512, 16.624], [3.211, 2.344, 20.926], [0.904, 5.833, 21.17], [8.453, 6.086, 17.299]]}, "structure_after_r2SCAN": {"cell_angstrom": [10.5, 10.5, 32.0], "elements": "O Si O Si O O O Si Si Si Si O O O O O O O Si O O O O O O O O Si Si O O O Si Si Si Si O O O O O Si O Si Si O O Si O O O Si Si Si O O Si O O O O O O O O O O Si Si O O Si O O O Hf Hf O O O O Hf Hf O O Hf O O O Hf Hf O Hf O O O O O O Hf Hf Hf O Hf Hf O O O O O O O O O Hf Hf Hf O O O O Hf Hf O O O Hf O O Hf O Hf Hf O Hf O O O O Hf O O O O O Tc O Tc Tc O Tc O O Tc O O Tc O O Ge O O O O Ge O O O O O O O O O O O O", "tags": "000111001000100001110011001000101100001100001110000111111100111110111110122111221122221221111121112222111211111111122221222222111121212122122222111111111111111111111111111111111", "positions_angstrom": [[5.39, 8.342, 5.977], [2.246, 3.444, 6.061], [2.34, 6.485, 8.045], [2.388, 8.988, 11.677], [9.047, 5.302, 10.79], [6.22, 9.312, 12.768], [1.194, 2.421, 5.343], [0.856, 8.887, 6.559], [7.713, 4.607, 10.204], [4.861, 2.137, 6.675], [2.404, 6.354, 6.416], [0.125, 1.775, 7.668], [9.776, 9.42, 10.419], [1.341, 10.381, 6.122], [5.27, 7.155, 8.292], [6.27, 3.005, 6.687], [5.158, 4.375, 8.536], [3.099, 3.839, 9.908], [1.742, 1.372, 11.331], [5.604, 6.75, 12.765], [3.773, 2.955, 5.768], [7.704, 4.504, 8.571], [8.783, 10.002, 12.772], [3.837, 5.031, 12.043], [3.962, 6.274, 6.047], [1.108, 8.76, 8.157], [2.37, 8.076, 10.328], [6.443, 4.4, 7.54], [5.823, 9.786, 6.59], [7.312, 9.922, 6.002], [7.414, 10.437, 10.578], [1.628, 7.661, 5.821], [5.452, 5.28, 12.103], [6.406, 2.691, 11.755], [0.986, 2.712, 8.648], [5.941, 8.342, 9.148], [6.418, 5.698, 6.548], [5.719, 9.681, 8.219], [2.702, 0.066, 11.395], [0.901, 8.946, 12.384], [4.353, 1.982, 8.226], [0.433, 1.247, 6.165], [5.031, 0.62, 6.117], [8.786, 10.09, 6.554], [10.175, 9.932, 11.923], [5.236, 8.342, 10.585], [3.615, 8.469, 12.606], [1.553, 7.498, 9.058], [9.752, 8.802, 6.291], [9.444, 0.815, 5.702], [1.853, 4.984, 5.726], [2.634, 4.143, 11.428], [0.075, 5.195, 10.276], [5.172, 8.216, 12.2], [0.296, 0.938, 11.934], [2.346, 2.678, 12.104], [7.292, 10.389, 12.208], [5.192, 2.548, 10.665], [0.121, 3.906, 9.295], [8.699, 10.322, 8.17], [7.571, 8.21, 9.307], [6.367, 5.387, 10.738], [6.036, 3.915, 12.79], [0.306, 6.622, 9.57], [1.556, 1.719, 9.773], [2.088, 3.343, 7.66], [1.239, 4.979, 11.402], [8.403, 9.597, 9.576], [4.451, 3.158, 9.339], [7.689, 3.117, 10.86], [6.733, 1.362, 12.609], [5.295, 6.881, 6.69], [5.335, 6.168, 18.734], [8.559, 1.337, 27.21], [8.231, 10.087, 25.396], [5.492, 6.533, 23.131], [5.655, 7.746, 19.96], [4.205, 6.646, 21.439], [11.0, 1.342, 27.159], [5.702, 10.093, 25.2], [5.148, 3.463, 18.434], [5.565, 10.016, 23.046], [1.868, 4.837, 25.685], [3.308, 4.835, 27.212], [5.749, 8.341, 27.158], [9.705, 6.587, 26.785], [9.61, 1.208, 23.227], [8.559, 4.837, 27.214], [2.982, 3.087, 25.397], [10.743, 3.143, 23.087], [8.156, 4.872, 21.821], [1.569, 3.281, 21.559], [8.183, 8.306, 21.776], [6.779, 1.381, 23.608], [3.309, 1.336, 27.211], [6.799, 3.058, 21.679], [9.337, 6.596, 21.559], [1.616, 1.419, 23.426], [8.231, 3.088, 25.398], [4.453, 6.586, 26.786], [4.454, 10.085, 26.785], [7.118, 4.838, 25.686], [2.324, 9.976, 22.029], [10.674, 6.61, 23.122], [10.894, 10.085, 23.086], [2.981, 10.087, 25.397], [4.812, 9.094, 21.294], [7.446, 8.4, 19.89], [1.605, 8.291, 23.504], [4.313, 4.843, 23.296], [9.584, 4.885, 23.381], [6.849, 4.9, 23.513], [9.63, 8.446, 23.326], [10.057, 9.893, 18.324], [5.376, 3.009, 23.047], [1.868, 1.337, 25.686], [9.705, 3.087, 26.787], [11.0, 4.842, 27.156], [10.954, 3.094, 25.201], [9.791, 9.785, 21.224], [8.56, 8.337, 27.211], [1.869, 8.337, 25.683], [9.704, 10.087, 26.786], [3.309, 8.335, 27.209], [10.953, 10.096, 25.2], [10.952, 6.596, 25.2], [8.07, 1.502, 21.967], [1.61, 4.866, 23.525], [7.164, 10.195, 21.799], [2.732, 1.56, 21.482], [2.981, 6.585, 25.397], [2.91, 4.839, 21.813], [7.118, 8.337, 25.685], [6.838, 8.261, 23.496], [7.118, 1.336, 25.685], [6.342, 11.432, 18.43], [8.232, 6.586, 25.399], [11.0, 8.342, 27.156], [10.544, 3.424, 18.849], [4.454, 3.086, 26.787], [5.704, 3.092, 25.203], [5.749, 4.841, 27.158], [5.75, 1.338, 27.157], [5.702, 6.595, 25.202], [8.045, 4.489, 19.777], [9.367, 8.456, 17.326], [6.747, 6.594, 21.514], [4.211, 4.851, 18.352], [7.591, 2.311, 15.83], [2.731, 8.374, 20.174], [2.921, 8.23, 21.849], [3.881, 0.894, 19.804], [3.662, 5.184, 16.809], [1.025, 3.099, 17.34], [4.914, 9.051, 18.485], [5.993, 2.81, 15.731], [4.784, 10.808, 18.414], [7.671, 0.636, 15.698], [9.328, 3.161, 21.656], [8.799, 3.142, 19.077], [4.353, 1.134, 22.838], [2.638, 3.006, 17.879], [4.152, 8.269, 23.394], [8.77, 1.453, 19.818], [10.169, 10.774, 19.805], [3.0, 5.01, 19.632], [1.155, 0.997, 20.222], [7.718, 8.543, 17.037], [8.346, 2.902, 17.408], [8.467, 3.007, 14.582], [10.161, 8.513, 15.855], [0.864, 4.332, 16.234], [4.032, 11.214, 16.983], [11.078, 1.641, 16.636], [4.042, 3.166, 21.468], [1.773, 6.696, 21.748], [9.729, 6.993, 18.066]]}, "run_times": ["melt and quench of 2 cells with the learned potential PET-MAD, 64 runs (177 atoms): 2,318 to 9,558 s each on 4 vCPUs (AMD EPYC, Intel Xeon).", "r²SCAN relaxation, 124 runs (177 atoms): 171 to 2,116 s each on 16 vCPUs (AMD EPYC, Intel Xeon).", "HSE06 single point, 3 runs (177 atoms): 938 to 993 s each on 16 vCPUs (AMD EPYC)."]}